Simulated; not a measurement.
{"formula": "Ba6BiB3S12", "space_group": "P2_1/c", "property": "relaxed structure and ground state", "method": {"name": "r²SCAN+D4", "program": "dft", "in_general": "The crystal is relaxed with density functional theory in a plane-wave PAW code, using r²SCAN+D4, with spin. That is r²SCAN, a meta-GGA functional, with the D4 correction for dispersion forces. DFT starts from a learned potential's guess (PET-MAD or PET-OMat) where that lies near the starting structure, and from the starting structure too where the guess goes far. A few collinear magnetic orders are tried wherever a moment survives, and the relaxation keeps the starting symmetry unless such an order lowers it. All this is at 0 K, for perfectly ordered crystals, without zero-point energy, spin–orbit coupling or a Hubbard U. D4 adds an attraction between pairs of atoms, whose strength goes by their elements, their numbers of neighbours and their estimated charges, and a term for triples. For many elements the pairs' strength can change abruptly with the number of neighbours, which put steps of up to 40 meV per atom in the energies of their measured crystals as we scaled the cells. Such steps turned up with Be, Na, Mg, K, Ca, Cr, Mn, Fe, Co, Ni, Rb, Sr, Tc, Ru, Pd, In, Sn, Cs, Ba, Eu, Re, Os, Tl and Pb, though seldom with some of them. Smaller ones, of up to about 7 meV per atom, also turned up with some of the other elements, most often Mo and W.", "caveats": ["Spin–orbit coupling, which is left out, may narrow this gap. In our tests on 266 insulators with bismuth, pooled over methods from PBE and r²SCAN to hybrids and G₀W₀, it took 0.45 eV off the gap in the median, and up to 1.7."]}, "notes": ["The dispersion term of r²SCAN+D4 can change abruptly with an atom's number of neighbours. As we scaled measured crystals' cells, this put steps of up to 10 meV per atom in the energies of some with Ba. We didn't check this crystal or its elements' references for such a step. One could make its cell and energy wrong."], "values": {"volume_Å3_per_atom": 25.63, "density_g_per_cm3": 4.27, "formation_energy_eV_per_atom": -1.659, "band_gap_eV": 2.91, "least_direct_gap_eV": 2.91, "magnetic_order": "none"}, "structure": {"cell": {"a": 12.936, "b": 21.168, "c": 8.408, "beta": 101.66}, "sites": [["Ba", "4e", 0.0116, 0.1576, 0.3672], ["Ba", "4e", 0.1092, 0.6325, 0.6609], ["Ba", "4e", 0.2632, 0.0823, 0.0624], ["Ba", "4e", 0.2685, 0.012, 0.5518], ["Ba", "4e", 0.3677, 0.6381, 0.4062], ["Ba", "4e", 0.486, 0.6662, 0.9716], ["Bi", "4e", 0.2599, 0.2462, 0.7381], ["B", "4e", 0.0569, 0.0062, 0.769], ["B", "4e", 0.2379, 0.7206, 0.0289], ["B", "4e", 0.4714, 0.5311, 0.7339], ["S", "4e", 0.0784, 0.0182, 0.2406], ["S", "4e", 0.0925, 0.0851, 0.7094], ["S", "4e", 0.1089, 0.205, 0.0258], ["S", "4e", 0.1369, 0.7365, 0.3933], ["S", "4e", 0.1644, 0.5477, 0.3481], ["S", "4e", 0.2288, 0.6352, 0.0335], ["S", "4e", 0.2627, 0.1527, 0.4202], ["S", "4e", 0.3371, 0.5565, 0.7318], ["S", "4e", 0.3486, 0.7409, 0.6604], ["S", "4e", 0.4079, 0.2061, 0.1126], ["S", "4e", 0.4342, 0.088, 0.8147], ["S", "4e", 0.4936, 0.5496, 0.2067]], "relaxed_in": "r²SCAN+D4", "starting_structure": "a measured one from the Crystallography Open Database", "before_relaxation": {"space_group": "P2_1/c", "cell": {"a": 12.946, "b": 21.17, "c": 8.421, "beta": 101.69}, "sites": [["Ba", "4e", 0.0121, 0.1581, 0.3697], ["Ba", "4e", 0.1096, 0.6322, 0.659], ["Ba", "4e", 0.2637, 0.0824, 0.0614], ["Ba", "4e", 0.2684, 0.012, 0.5496], ["Ba", "4e", 0.369, 0.6377, 0.4052], ["Ba", "4e", 0.4862, 0.6665, 0.9697], ["Bi", "4e", 0.26, 0.247, 0.738], ["B", "4e", 0.057, 0.0057, 0.7698], ["B", "4e", 0.2371, 0.7207, 0.0279], ["B", "4e", 0.472, 0.5306, 0.7349], ["S", "4e", 0.0785, 0.0187, 0.2383], ["S", "4e", 0.0923, 0.0848, 0.7096], ["S", "4e", 0.1096, 0.2049, 0.0266], ["S", "4e", 0.135, 0.7372, 0.3934], ["S", "4e", 0.1645, 0.5486, 0.3459], ["S", "4e", 0.2303, 0.6353, 0.0316], ["S", "4e", 0.2629, 0.1525, 0.4189], ["S", "4e", 0.3371, 0.5563, 0.7297], ["S", "4e", 0.3468, 0.74, 0.659], ["S", "4e", 0.4086, 0.206, 0.1158], ["S", "4e", 0.4334, 0.0874, 0.8146], ["S", "4e", 0.4934, 0.5497, 0.2036]]}}, "measured": ["The calculation began from the structure of COD 4342933 (Li et al., Inorganic Chemistry, 2015, doi:10.1021/acs.inorgchem.5b00189)."], "notes_on_the_results": {"notes": ["Relaxed Ba₆BiB₃S₁₂: space group P2_1/c, 88 atoms in the primitive cell, 25.63 Å³ per atom, 4.27 g/cm³", "Neighbours: Ba1 has 9 S at 3.09 to 3.79 Å. Ba2 has 9 S (8 at 3.19 to 3.38 and 1 at 3.86 Å) [1 more S at 4.45 Å]. Ba3 and Ba6 have 9 S at 3.15 to 3.59 Å. Ba4 has 8 S at 3.16 to 3.33 Å. Ba5 has 9 S at 3.09 to 3.62 Å. Bi has 4 S (3 at 2.57 to 2.63 and 1 at 3.33 Å) [BiS₃ trigonal pyramid; 2 more S at 3.44 to 3.51 Å]. B1, B2 and B3 have 3 S at 1.80 to 1.83 Å. S1, S2, S11 and S12 have 1 B at 1.81 to 1.83 Å and 4 Ba at 3.15 to 3.42 Å. S3 and S10 have 1 Bi at 2.57 to 2.58 Å and 4 Ba at 3.18 to 3.59 Å. S4, S5, S6 and S8 have 1 B at 1.80 to 1.82 Å and 5 Ba at 3.09 to 3.79 Å. S7 has 2 Bi at 2.63 and 3.33 Å and 4 Ba at 3.17 to 3.36 Å. S9 has 1 B at 1.82 Å and 5 Ba (4 at 3.09 to 3.27 and 1 at 3.86 Å). The shortest Ba–B distance is 3.47 Å and Ba–Bi 3.92 Å.", "DFT ends in this structure both from the starting structure and from a learned potential's guess.", "Formation energy: −1.659 eV per atom, from bcc Ba (space group Im-3m), rhombohedral Bi (space group R-3m), α-rhombohedral B (space group R-3m) and orthorhombic S₈ (space group Fddd).", "Magnetism: no moments survive from a start with parallel spins.", "Band gap (r²SCAN+D4): 2.91 eV, direct, at a point near k = (0.07, 0.03, −0.12). The valence bands are as high at a point near k = (0.1, 0, −0.27), to within 0.01 eV. Spin–orbit coupling, which is left out, may narrow this gap. In our tests on 266 insulators with bismuth, pooled over methods from PBE and r²SCAN to hybrids and G₀W₀, it took 0.45 eV off the gap in the median, and up to 1.7. Here k is in the reciprocal axes of the conventional cell."]}, "run_times": {"this_calculation": ["The learned potential PET-MAD, first guess at the structure, which DFT may not use (88 atoms): 37 s on 4 vCPUs (AMD EPYC).", "r²SCAN+D4 single point, 3 runs (88 atoms): from 39 s (6 k-points, spin-polarised) to 56 s (24 k-points) on 16 vCPUs (AMD EPYC), summing to 2.4 min.", "r²SCAN+D4 relaxation, 2 runs (88 atoms): 41 s (4 k-points, 5 steps) and 47 s (6 k-points, 7 steps) on 16 vCPUs.", "r²SCAN+D4 single point with band energies, 4 runs (88 atoms, 6 k-points): from 35 s (bands at 9 k-points) to 2.2 min (bands at 48 k-points) on 16 vCPUs (AMD EPYC), summing to 5.8 min.", "Together these used 2.6 vCPU-hours."]}}